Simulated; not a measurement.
{"formula": "Sr3BN3", "space_group": "P4/mmm", "property": "effective masses", "method": {"name": "r²SCAN without spin–orbit coupling or phonons, as the bare bands' conductivity masses, averaged over each edge's carriers at 300 K", "program": "The DFT code and BoltzTraP2 26.3.1", "known_error": "In our tests against HSE06 with spin–orbit coupling, r²SCAN's mean masses were 8% off for the electrons of 12 semiconductors and 13% off for the holes of nine, which were mostly too light."}, "notes": ["A carrier's mass is the harmonic mean over directions.", "The distance to the next band is the least at one k-point, among the states within 0.1 eV of the edge.", "Values are capped at 50 mₑ. A heavier mass is only rough, and the interpolation's noise can make it far too light."], "values": {"electron_mass_mₑ": 0.34, "electron_masses_by_direction_mₑ": {"in the ab plane": 0.48, "along c": 0.22}, "electron_density_of_states_mass_mₑ": 0.36, "effective_density_of_conduction_states_at_300_K_per_cm3": 5.3e+18, "conduction_bottom_at": "Γ", "distance_to_the_next_conduction_band_eV": 0.43, "hole_mass_mₑ": 0.83, "hole_masses_by_direction_mₑ": {"in the ab plane": 0.56, "along c": "over 50"}, "hole_density_of_states_mass_mₑ": 2.6, "effective_density_of_valence_states_at_300_K_per_cm3": 1.1e+20, "valence_top_at": "Z", "distance_to_the_next_valence_band_eV": 0.0}, "structure": {"cell": {"a": 3.825, "c": 8.395}, "sites": [["Sr", "1a", 0, 0, 0], ["Sr", "2h", 0.5, 0.5, 0.2858], ["B", "1b", 0, 0, 0.5], ["N", "1c", 0.5, 0.5, 0], ["N", "2g", 0, 0, 0.3392]], "relaxed_in": "r²SCAN", "starting_structure": "a calculated one from the Open Quantum Materials Database"}, "ground_state": {"method": "r²SCAN", "program": "dft", "energy_above_hull_meV_per_atom": 0, "magnetic_order": "none"}, "notes_on_the_results": {"notes": ["Holes, whose edge lies at Z: 0.56 mₑ in the ab plane and 110 along c, with a harmonic mean of 0.83. Their density-of-states mass, with all bands and valleys, is 2.64 mₑ. Two bands meet at the edge.", "The remaining notes are on the crystal's structure and ground state.", "At its size, the gap in r²SCAN is typically 20 to 40% too narrow, by our tests, and can be under half the real one."]}, "run_times": {"this_property": ["r²SCAN single point with band energies, 5 runs (7 atoms, 192 k-points): from 5 s (bands at 1 k-point) to 10 s (bands at 221 k-points) on 4 vCPUs, summing to 40 s.", "r²SCAN single point with band energies, 2 runs (7 atoms, 192 k-points, bands at 320 k-points): 4 to 7 s each on 16 vCPUs (AMD EPYC).", "BoltzTraP2, band interpolation and Boltzmann transport (7 atoms, 3 bands, 452 irreducible k-points): 18 s on 4 vCPUs (AMD EPYC).", "Together these used 6.8 vCPU-minutes."]}}